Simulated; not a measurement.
{"formula": "C6H14N2O9", "space_group": "C2/c", "property": "electric field gradients and quadrupole couplings", "method": {"name": "r²SCAN+rVV10", "program": "dft", "known_error": "In our tests on 74 crystals, 83 quadrupole couplings of various elements lay typically 10% from the measured ones, and within 25% four times in five, though small ones can be far off."}, "notes": ["The gradients are for atoms at rest. Vzz is the tensor's principal value of largest size. A coupling is the size of eQVzz/h, for the isotope's tabulated quadrupole moment Q (Stone, IAEA, INDC(NDS)-0833, 2021). A site's number counts its element's sites in the structure's order.", "Our tests had no ²H, and no ¹⁴N in a molecule. Where water or a CH₃, NH₃ or NH₄ group turns, a measured coupling is an average, and can be far smaller.", "The remaining notes are on the crystal's structure and ground state.", "In a crystal of molecules, the gap in r²SCAN+rVV10 was typically 35 to 45% narrower than by G₀W₀ in our tests."], "caution": "Some of these results are doubtful; see the notes after them.", "structure": {"cell": {"a": 17.284, "b": 5.665, "c": 13.9, "beta": 127.36}, "sites": [["C", "8f", 0.1082, 0.0401, 0.15], ["C", "8f", 0.1128, 0.2084, 0.6071], ["C", "8f", 0.2156, 0.3533, 0.9687], ["H", "8f", 0.0407, 0.273, 0.2412], ["H", "8f", 0.0668, 0.409, 0.8525], ["H", "8f", 0.1025, 0.147, 0.8343], ["H", "8f", 0.1069, 0.4588, 0.1342], ["H", "8f", 0.1027, 0.1913, 0.9562], ["H", "8f", 0.2251, 0.4398, 0.9064], ["H", "8f", 0.226, 0.4834, 0.0334], ["O", "4e", 0, 0.3781, 0.25], ["O", "8f", 0.1041, 0.055, 0.2364], ["O", "8f", 0.1059, 0.3784, 0.666], ["O", "8f", 0.1086, 0.2096, 0.092], ["O", "8f", 0.1213, 0.2335, 0.5272], ["N", "8f", 0.1142, 0.2666, 0.8982]], "relaxed_in": "r²SCAN+rVV10", "starting_structure": "a measured one from the Crystallography Open Database"}, "values": {"sites": {"C1": {"Vzz_1e21_V_per_m2": 3.63, "asymmetry": 0.2}, "C2": {"Vzz_1e21_V_per_m2": 3.58, "asymmetry": 0.75}, "C3": {"Vzz_1e21_V_per_m2": 3.5, "asymmetry": 0.37}, "H1": {"Vzz_1e21_V_per_m2": 3.22, "asymmetry": 0.13, "isotope": "2H", "quadrupole_coupling_size_MHz": 0.223, "highest_NQR_line_MHz": 0.175}, "H2": {"Vzz_1e21_V_per_m2": 2.22, "asymmetry": 0.05, "isotope": "2H", "quadrupole_coupling_size_MHz": 0.153, "highest_NQR_line_MHz": 0.117}, "H3": {"Vzz_1e21_V_per_m2": 2.62, "asymmetry": 0.05, "isotope": "2H", "quadrupole_coupling_size_MHz": 0.181, "highest_NQR_line_MHz": 0.138}, "H4": {"Vzz_1e21_V_per_m2": 1.93, "asymmetry": 0.16, "isotope": "2H", "quadrupole_coupling_size_MHz": 0.133, "highest_NQR_line_MHz": 0.105}, "H5": {"Vzz_1e21_V_per_m2": 2.7, "asymmetry": 0.06, "isotope": "2H", "quadrupole_coupling_size_MHz": 0.187, "highest_NQR_line_MHz": 0.143}, "H6": {"Vzz_1e21_V_per_m2": 2.67, "asymmetry": 0.07, "isotope": "2H", "quadrupole_coupling_size_MHz": 0.185, "highest_NQR_line_MHz": 0.142}, "H7": {"Vzz_1e21_V_per_m2": 2.65, "asymmetry": 0.06, "isotope": "2H", "quadrupole_coupling_size_MHz": 0.183, "highest_NQR_line_MHz": 0.14}, "O1": {"Vzz_1e21_V_per_m2": -12.1, "asymmetry": 0.82, "isotope": "17O", "quadrupole_coupling_size_MHz": 7.5, "highest_NQR_line_MHz": 2.04}, "O2": {"Vzz_1e21_V_per_m2": -13.1, "asymmetry": 0.44, "isotope": "17O", "quadrupole_coupling_size_MHz": 8.13, "highest_NQR_line_MHz": 2.36}, "O3": {"Vzz_1e21_V_per_m2": 12.0, "asymmetry": 0.05, "isotope": "17O", "quadrupole_coupling_size_MHz": 7.42, "highest_NQR_line_MHz": 2.23}, "O4": {"Vzz_1e21_V_per_m2": -11.5, "asymmetry": 0.63, "isotope": "17O", "quadrupole_coupling_size_MHz": 7.15, "highest_NQR_line_MHz": 2.01}, "O5": {"Vzz_1e21_V_per_m2": -15.0, "asymmetry": 0.06, "isotope": "17O", "quadrupole_coupling_size_MHz": 9.3, "highest_NQR_line_MHz": 2.79}, "N": {"Vzz_1e21_V_per_m2": 2.78, "asymmetry": 0.36, "Vzz_axis": "towards a neighbouring C", "isotope": "14N", "quadrupole_coupling_size_MHz": 1.38, "highest_NQR_line_MHz": 1.16}}}, "ground_state": {"method": "r²SCAN+rVV10", "program": "dft", "energy_above_hull_meV_per_atom": 101, "magnetic_order": "none"}, "notes_on_the_results": {"notes": ["By Löwdin's projections, N's p orbital along the axis of Vzz holds 1.26 electrons, and the two across it 1.42 each on average. These counts move charge from anions to cations, so they compare only between sites with like neighbours, and to about 0.03 electron. In our tests an imbalance of under 0.2 electron followed the gradient poorly.", "Where the asymmetry is near 1, Vzz's sign and axis say little."]}, "run_times": {"this_property": ["r²SCAN+rVV10 single point with electric field gradients (62 atoms, 81 k-points): 15 s on 16 vCPUs (AMD EPYC).", "r²SCAN+rVV10 single point (62 atoms, 81 k-points): 27 s on 16 vCPUs (Intel Xeon).", "Together these used 11 vCPU-minutes."]}}